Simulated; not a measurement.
{"material": "amorphous Al₀.₇Y₀.₃O₁.₅ on GaN", "family": "amorphous insulators on GaN and silicon carbide", "design": {"channel": "GaN", "host": "Al", "guest": "Y", "share": 0.3, "nitrogen": 0}, "what": "one periodic stack of amorphous Al₀.₇Y₀.₃O₁.₅ and GaN(0001), with two interfaces", "formula": "Al35Ga120Y15H18N120O84", "method": "Quenched from the melt with the learned potential PET-MAD, and partly relaxed in r²SCAN with the channel's inner planes held. The barriers use this stack's line-up, HSE06 edges for the channel, and dielectric-dependent PBE0 edges for the vibrating glass. The channel is two mirrored halves, whose backs are capped with hydrogen and face each other across a gap.", "check_against_measurements": {"summary": "Barriers for holes were compared with 18 photoemission values from three groups, mostly of simple oxides on GaN. A change of insulator within one group's values was 0.63 eV off, against 1.03 eV for predicting no change, but among the metal oxides alone it was hardly better than predicting no change. Barriers for electrons failed the same check (1.6 eV off, no better than no change), and oxynitrides, the interface's own dipole and the other properties are unchecked.", "properties": {"barrier for holes": {"bar": "missed, with an error in a change of 0.63 eV, where 0.5 was allowed and predicting no change gives 1.03", "least_change_taken_as_resolved": "0.65 eV"}}, "failed": {"barrier for electrons": "an error in a change of 1.63 eV, against a bar of 0.50 and 1.60 for predicting no change"}}, "known_limit": "Against 12 measured cases on GaN and SiC, ten of this method's conduction edges were within about 0.8 eV, as often high as low. MgO's was about 3 eV too low, and that of an oxide of Al and Ti 1.5 eV too high. So a change in the barrier for electrons between insulators was no better than predicting none.", "caveats": ["By our own rule, a cell is partly crystallised if its cations' strongest Bragg peak is over half a perfect crystal's. Glassy ones have 0.15 to 0.4 of it, and some lie between.", "The hybrid's gaps of these glasses can miss those of real films by about 2 eV either way. Silica's is 9.9 eV against a measured 8.9 (Afanas'ev and Stesmans, 2000), and MgO's barriers on GaN are 2.3 eV for holes and 0.1 for electrons, against a measured 1.2 and 2.8 (Supardan and colleagues, 2019)."], "against_photoemission": "This very pair wasn't compared. In the check's Al₂O₃ on GaN, the insulator's conduction edge over the channel's valence edge is 0.13 eV above the median of 3 series of measurements (whose values span 0.8 eV), and the barrier for holes is within 0.1 eV of the median of 2 series of measurements (whose values span 0.8 eV). This design may miss by another amount.", "quench_ps": 13.8, "partly_crystallised": false, "strongest_bragg_peak_of_the_cations": 0.152, "barriers_ev": {"electrons": 2.598, "holes": 0.827}, "r2scan_gap_at_one_k_point_ev": 2.122, "largest_force_left_ev_angstrom": 0.071, "structure_from_learned_potential": {"lattice_angstrom": [[9.567, 5.524, 0.0], [-9.567, 5.524, 0.0], [0.0, 0.0, 47.009]], "sites_fractional": [["Ga", 0.0005, 0.4999, 0.5973], ["Ga", 0.1673, 0.8269, 0.598], ["Ga", 0.0032, 0.9986, 0.5953], ["Ga", 0.1695, 0.3344, 0.5936], ["Ga", 0.3389, 0.6654, 0.5982], ["Ga", 0.3337, 0.1619, 0.5937], ["Ga", 0.5007, 0.4965, 0.5963], ["Ga", 0.6705, 0.8324, 0.5965], ["Ga", 0.4994, 0.9983, 0.5989], ["Ga", 0.6696, 0.3374, 0.5956], ["Ga", 0.837, 0.67, 0.5963], ["Ga", 0.8343, 0.1644, 0.5972], ["N", 0.1705, 0.6624, 0.5841], ["N", 0.3328, 0.993, 0.583], ["N", 0.1675, 0.1657, 0.5823], ["N", 0.3368, 0.5, 0.5826], ["N", 0.503, 0.8335, 0.5841], ["N", 0.5015, 0.332, 0.5821], ["N", 0.6653, 0.6631, 0.5832], ["N", 0.8359, 0.9998, 0.5827], ["N", 0.6677, 0.1666, 0.5849], ["N", 0.8362, 0.5023, 0.5829], ["N", 0.007, 0.8351, 0.5825], ["N", 0.9996, 0.3331, 0.5833], ["Ga", 0.1675, 0.6662, 0.5422], ["Ga", 0.3331, 0.9978, 0.5416], ["Ga", 0.1664, 0.166, 0.5408], ["Ga", 0.3345, 0.501, 0.5412], ["Ga", 0.5002, 0.8334, 0.5422], ["Ga", 0.5006, 0.3338, 0.5409], ["Ga", 0.6665, 0.6662, 0.5416], ["Ga", 0.8335, 1.0, 0.5414], ["Ga", 0.6663, 0.166, 0.5422], ["Ga", 0.834, 0.5006, 0.5415], ["Ga", 0.0015, 0.8336, 0.5414], ["Ga", 0.9992, 0.3336, 0.5415], ["N", 0.0, 0.5, 0.528], ["N", 0.1667, 0.8333, 0.528], ["N", 0.0, 0.0, 0.528], ["N", 0.1667, 0.3333, 0.528], ["N", 0.3333, 0.6667, 0.528], ["N", 0.3333, 0.1667, 0.528], ["N", 0.5, 0.5, 0.528], ["N", 0.6667, 0.8333, 0.528], ["N", 0.5, 0.0, 0.528], ["N", 0.6667, 0.3333, 0.528], ["N", 0.8333, 0.6667, 0.528], ["N", 0.8333, 0.1667, 0.528], ["Ga", 0.0, 0.5, 0.4864], ["Ga", 0.1667, 0.8333, 0.4864], ["Ga", 0.0, 0.0, 0.4864], ["Ga", 0.1667, 0.3333, 0.4864], ["Ga", 0.3333, 0.6667, 0.4864], ["Ga", 0.3333, 0.1667, 0.4864], ["Ga", 0.5, 0.5, 0.4864], ["Ga", 0.6667, 0.8333, 0.4864], ["Ga", 0.5, 0.0, 0.4864], ["Ga", 0.6667, 0.3333, 0.4864], ["Ga", 0.8333, 0.6667, 0.4864], ["Ga", 0.8333, 0.1667, 0.4864], ["N", 0.1667, 0.6667, 0.4727], ["N", 0.3333, 1.0, 0.4727], ["N", 0.1667, 0.1667, 0.4727], ["N", 0.3333, 0.5, 0.4727], ["N", 0.5, 0.8333, 0.4727], ["N", 0.5, 0.3333, 0.4727], ["N", 0.6667, 0.6667, 0.4727], ["N", 0.8333, 1.0, 0.4727], ["N", 0.6667, 0.1667, 0.4727], ["N", 0.8333, 0.5, 0.4727], ["N", 0.0, 0.8333, 0.4727], ["N", 1.0, 0.3333, 0.4727], ["Ga", 0.1667, 0.6667, 0.4311], ["Ga", 0.3333, 1.0, 0.4311], ["Ga", 0.1667, 0.1667, 0.4311], ["Ga", 0.3333, 0.5, 0.4311], ["Ga", 0.5, 0.8333, 0.4311], ["Ga", 0.5, 0.3333, 0.4311], ["Ga", 0.6667, 0.6667, 0.4311], ["Ga", 0.8333, 1.0, 0.4311], ["Ga", 0.6667, 0.1667, 0.4311], ["Ga", 0.8333, 0.5, 0.4311], ["Ga", 0.0, 0.8333, 0.4311], ["Ga", 1.0, 0.3333, 0.4311], ["N", 0.0, 0.5, 0.4175], ["N", 0.1667, 0.8333, 0.4175], ["N", 0.0, 0.0, 0.4175], ["N", 0.1667, 0.3333, 0.4175], ["N", 0.3333, 0.6667, 0.4175], ["N", 0.3333, 0.1667, 0.4175], ["N", 0.5, 0.5, 0.4175], ["N", 0.6667, 0.8333, 0.4175], ["N", 0.5, 0.0, 0.4175], ["N", 0.6667, 0.3333, 0.4175], ["N", 0.8333, 0.6667, 0.4175], ["N", 0.8333, 0.1667, 0.4175], ["Ga", 0.0, 0.5, 0.3759], ["Ga", 0.1667, 0.8333, 0.3759], ["Ga", 0.0, 0.0, 0.3759], ["Ga", 0.1667, 0.3333, 0.3759], ["Ga", 0.3333, 0.6667, 0.3759], ["Ga", 0.3333, 0.1667, 0.3759], ["Ga", 0.5, 0.5, 0.3759], ["Ga", 0.6667, 0.8333, 0.3759], ["Ga", 0.5, 0.0, 0.3759], ["Ga", 0.6667, 0.3333, 0.3759], ["Ga", 0.8333, 0.6667, 0.3759], ["Ga", 0.8333, 0.1667, 0.3759], ["N", 0.1667, 0.6667, 0.3622], ["N", 0.3333, 1.0, 0.3622], ["N", 0.1667, 0.1667, 0.3622], ["N", 0.3333, 0.5, 0.3622], ["N", 0.5, 0.8333, 0.3622], ["N", 0.5, 0.3333, 0.3622], ["N", 0.6667, 0.6667, 0.3622], ["N", 0.8333, 1.0, 0.3622], ["N", 0.6667, 0.1667, 0.3622], ["N", 0.8333, 0.5, 0.3622], ["N", 0.0, 0.8333, 0.3622], ["N", 1.0, 0.3333, 0.3622], ["H", 0.3333, 1.0, 0.3405], ["H", 0.1667, 0.1667, 0.3405], ["H", 0.3333, 0.5, 0.3405], ["H", 0.5, 0.8333, 0.3405], ["H", 0.6667, 0.6667, 0.3405], ["H", 0.6667, 0.1667, 0.3405], ["H", 0.8333, 0.5, 0.3405], ["H", 0.0, 0.8333, 0.3405], ["H", 1.0, 0.3333, 0.3405], ["Ga", 0.9999, 0.4977, 0.0013], ["Ga", 0.1653, 0.8275, 0.9965], ["Ga", 0.9943, 0.9978, 0.0008], ["Ga", 0.1644, 0.3291, 0.0018], ["Ga", 0.3314, 0.6618, 0.0021], ["Ga", 0.3303, 0.1604, 0.9971], ["Ga", 0.5022, 0.4967, 0.9996], ["Ga", 0.664, 0.8297, 0.9987], ["Ga", 0.5013, 0.9982, 0.0004], ["Ga", 0.6685, 0.3285, 0.0047], ["Ga", 0.8348, 0.6645, 0.0014], ["Ga", 0.8315, 0.1626, 0.9994], ["N", 0.1657, 0.6657, 0.0135], ["N", 0.3307, 0.995, 0.012], ["N", 0.1667, 0.1629, 0.013], ["N", 0.3344, 0.4949, 0.0142], ["N", 0.4988, 0.8296, 0.0134], ["N", 0.4962, 0.3274, 0.0129], ["N", 0.6662, 0.6649, 0.013], ["N", 0.8272, 0.9947, 0.0139], ["N", 0.6671, 0.1601, 0.0152], ["N", 0.8353, 0.4992, 0.0156], ["N", 0.0024, 0.8328, 0.0128], ["N", 0.9981, 0.3301, 0.014], ["Ga", 0.1664, 0.6676, 0.0552], ["Ga", 0.3325, 0.9991, 0.0542], ["Ga", 0.1673, 0.166, 0.055], ["Ga", 0.3337, 0.4992, 0.0556], ["Ga", 0.5007, 0.8335, 0.0552], ["Ga", 0.4981, 0.3322, 0.055], ["Ga", 0.6666, 0.6669, 0.055], ["Ga", 0.8322, 0.9993, 0.0552], ["Ga", 0.6671, 0.1649, 0.0561], ["Ga", 0.8343, 0.5007, 0.0563], ["Ga", 0.0013, 0.8334, 0.0547], ["Ga", 0.9993, 0.3327, 0.0555], ["N", 0.0, 0.5, 0.0689], ["N", 0.1667, 0.8333, 0.0689], ["N", 0.0, 0.0, 0.0689], ["N", 0.1667, 0.3333, 0.0689], ["N", 0.3333, 0.6667, 0.0689], ["N", 0.3333, 0.1667, 0.0689], ["N", 0.5, 0.5, 0.0689], ["N", 0.6667, 0.8333, 0.0689], ["N", 0.5, 0.0, 0.0689], ["N", 0.6667, 0.3333, 0.0689], ["N", 0.8333, 0.6667, 0.0689], ["N", 0.8333, 0.1667, 0.0689], ["Ga", 0.0, 0.5, 0.1105], ["Ga", 0.1667, 0.8333, 0.1105], ["Ga", 0.0, 0.0, 0.1105], ["Ga", 0.1667, 0.3333, 0.1105], ["Ga", 0.3333, 0.6667, 0.1105], ["Ga", 0.3333, 0.1667, 0.1105], ["Ga", 0.5, 0.5, 0.1105], ["Ga", 0.6667, 0.8333, 0.1105], ["Ga", 0.5, 0.0, 0.1105], ["Ga", 0.6667, 0.3333, 0.1105], ["Ga", 0.8333, 0.6667, 0.1105], ["Ga", 0.8333, 0.1667, 0.1105], ["N", 0.1667, 0.6667, 0.1241], ["N", 0.3333, 1.0, 0.1241], ["N", 0.1667, 0.1667, 0.1241], ["N", 0.3333, 0.5, 0.1241], ["N", 0.5, 0.8333, 0.1241], ["N", 0.5, 0.3333, 0.1241], ["N", 0.6667, 0.6667, 0.1241], ["N", 0.8333, 1.0, 0.1241], ["N", 0.6667, 0.1667, 0.1241], ["N", 0.8333, 0.5, 0.1241], ["N", 0.0, 0.8333, 0.1241], ["N", 1.0, 0.3333, 0.1241], ["Ga", 0.1667, 0.6667, 0.1657], ["Ga", 0.3333, 1.0, 0.1657], ["Ga", 0.1667, 0.1667, 0.1657], ["Ga", 0.3333, 0.5, 0.1657], ["Ga", 0.5, 0.8333, 0.1657], ["Ga", 0.5, 0.3333, 0.1657], ["Ga", 0.6667, 0.6667, 0.1657], ["Ga", 0.8333, 1.0, 0.1657], ["Ga", 0.6667, 0.1667, 0.1657], ["Ga", 0.8333, 0.5, 0.1657], ["Ga", 0.0, 0.8333, 0.1657], ["Ga", 1.0, 0.3333, 0.1657], ["N", 0.0, 0.5, 0.1794], ["N", 0.1667, 0.8333, 0.1794], ["N", 0.0, 0.0, 0.1794], ["N", 0.1667, 0.3333, 0.1794], ["N", 0.3333, 0.6667, 0.1794], ["N", 0.3333, 0.1667, 0.1794], ["N", 0.5, 0.5, 0.1794], ["N", 0.6667, 0.8333, 0.1794], ["N", 0.5, 0.0, 0.1794], ["N", 0.6667, 0.3333, 0.1794], ["N", 0.8333, 0.6667, 0.1794], ["N", 0.8333, 0.1667, 0.1794], ["Ga", 0.0, 0.5, 0.221], ["Ga", 0.1667, 0.8333, 0.221], ["Ga", 0.0, 0.0, 0.221], ["Ga", 0.1667, 0.3333, 0.221], ["Ga", 0.3333, 0.6667, 0.221], ["Ga", 0.3333, 0.1667, 0.221], ["Ga", 0.5, 0.5, 0.221], ["Ga", 0.6667, 0.8333, 0.221], ["Ga", 0.5, 0.0, 0.221], ["Ga", 0.6667, 0.3333, 0.221], ["Ga", 0.8333, 0.6667, 0.221], ["Ga", 0.8333, 0.1667, 0.221], ["N", 0.1667, 0.6667, 0.2346], ["N", 0.3333, 1.0, 0.2346], ["N", 0.1667, 0.1667, 0.2346], ["N", 0.3333, 0.5, 0.2346], ["N", 0.5, 0.8333, 0.2346], ["N", 0.5, 0.3333, 0.2346], ["N", 0.6667, 0.6667, 0.2346], ["N", 0.8333, 1.0, 0.2346], ["N", 0.6667, 0.1667, 0.2346], ["N", 0.8333, 0.5, 0.2346], ["N", 0.0, 0.8333, 0.2346], ["N", 1.0, 0.3333, 0.2346], ["H", 0.3333, 1.0, 0.2563], ["H", 0.1667, 0.1667, 0.2563], ["H", 0.3333, 0.5, 0.2563], ["H", 0.5, 0.8333, 0.2563], ["H", 0.6667, 0.6667, 0.2563], ["H", 0.6667, 0.1667, 0.2563], ["H", 0.8333, 0.5, 0.2563], ["H", 0.0, 0.8333, 0.2563], ["H", 1.0, 0.3333, 0.2563], ["Y", 0.533, 0.8363, 0.6644], ["O", 0.5832, 0.167, 0.8305], ["Al", 0.3326, 0.4907, 0.9496], ["O", 0.8644, 0.9239, 0.8606], ["Y", 0.9065, 0.8376, 0.7642], ["Al", 0.2542, 0.4597, 0.7685], ["O", 0.8953, 0.5951, 0.6769], ["O", 0.7332, 0.0076, 0.6893], ["O", 0.9491, 0.7039, 0.8758], ["O", 0.1754, 0.3318, 0.634], ["O", 0.6169, 0.2692, 0.7355], ["O", 0.1336, 0.988, 0.8883], ["O", 0.7483, 0.9221, 0.7441], ["Y", 0.5034, 0.8286, 0.7377], ["O", 0.5395, 0.7174, 0.7001], ["O", 0.1232, 0.0444, 0.7782], ["Al", 0.255, 0.4993, 0.8797], ["O", 0.8607, 0.8447, 0.6865], ["O", 0.6976, 0.003, 0.8202], ["Al", 0.2282, 0.7658, 0.7083], ["O", 0.2316, 0.6499, 0.8778], ["Al", 0.8533, 0.002, 0.9355], ["O", 0.8353, 0.9084, 0.7986], ["Al", 0.9282, 0.7354, 0.6996], ["O", 0.0116, 0.0169, 0.7275], ["Al", 0.1678, 0.1373, 0.746], ["O", 0.8683, 0.1694, 0.6361], ["O", 0.1501, 0.6068, 0.6883], ["Y", 0.5341, 0.1943, 0.9372], ["O", 0.1185, 0.3412, 0.8644], ["O", 0.6953, 0.3263, 0.9666], ["O", 0.5273, 0.0129, 0.9614], ["Y", 0.7699, 0.4897, 0.8733], ["O", 0.3209, 0.6358, 0.9632], ["O", 0.3949, 0.8823, 0.6935], ["O", 0.1119, 0.8991, 0.8309], ["O", 0.7361, 0.4577, 0.9191], ["O", 0.9872, 0.1569, 0.916], ["O", 0.3724, 0.5833, 0.7421], ["O", 0.4564, 0.2286, 0.681], ["O", 0.9047, 0.2898, 0.7334], ["O", 0.4889, 0.9841, 0.6379], ["O", 0.8237, 0.3742, 0.7774], ["Al", 0.2317, 0.0128, 0.8565], ["Al", 0.6596, 0.0531, 0.8849], ["O", 0.9796, 0.0013, 0.9621], ["O", 0.1686, 0.3477, 0.9616], ["Al", 0.8486, 0.8486, 0.649], ["O", 0.3139, 0.4508, 0.6868], ["O", 0.8574, 0.7134, 0.6333], ["Al", 0.9768, 0.2609, 0.8877], ["O", 0.3254, 0.1414, 0.9569], ["Y", 0.1059, 0.4026, 0.7107], ["Al", 0.8252, 0.48, 0.951], ["Al", 0.3274, 0.4775, 0.6504], ["O", 0.5644, 0.1279, 0.8986], ["Al", 0.7366, 0.2175, 0.7518], ["Y", 0.6892, 0.6528, 0.9303], ["O", 0.1547, 0.8123, 0.9562], ["Al", 0.8231, 0.1728, 0.6738], ["O", 0.1902, 0.3092, 0.7442], ["Al", 0.7571, 0.8859, 0.8324], ["O", 0.3966, 0.8218, 0.9188], ["O", 0.3072, 0.513, 0.9146], ["O", 0.8812, 0.8609, 0.9178], ["O", 0.5331, 0.4514, 0.722], ["Al", 0.4489, 0.545, 0.713], ["Al", 0.0089, 0.29, 0.9421], ["Y", 0.0938, 0.6848, 0.8428], ["Al", 0.4897, 0.3128, 0.6481], ["O", 0.3634, 0.6419, 0.6369], ["O", 0.102, 0.3453, 0.7954], ["Al", 0.7356, 0.9754, 0.7821], ["O", 0.2483, 0.7184, 0.8079], ["O", 0.4908, 0.5025, 0.9594], ["Al", 0.1715, 0.6916, 0.7735], ["Al", 0.4826, 0.2764, 0.7165], ["O", 0.9884, 0.4956, 0.9612], ["Al", 0.0299, 0.1806, 0.6475], ["O", 0.3777, 0.5009, 0.8564], ["O", 0.8227, 0.6311, 0.9628], ["O", 0.8329, 0.1618, 0.7792], ["O", 0.588, 0.4307, 0.8421], ["O", 0.5745, 0.0556, 0.7602], ["Y", 0.3269, 0.9954, 0.6635], ["Al", 0.5509, 0.6554, 0.7944], ["Y", 0.1258, 0.9767, 0.936], ["O", 0.6157, 0.7058, 0.8303], ["Al", 0.4589, 0.1348, 0.7656], ["O", 0.9087, 0.4689, 0.8425], ["O", 0.2753, 0.7814, 0.7437], ["Al", 0.3795, 0.8284, 0.8819], ["O", 0.353, 0.1621, 0.6321], ["O", 0.6818, 0.6429, 0.7765], ["O", 0.1713, 0.807, 0.6374], ["O", 0.0177, 0.4007, 0.9132], ["O", 0.697, 0.8446, 0.6355], ["O", 0.3834, 0.4975, 0.7956], ["Y", 0.2398, 0.3293, 0.8268], ["Al", 0.8472, 0.971, 0.7115], ["Y", 0.8007, 0.2467, 0.8236], ["O", 0.9788, 0.5094, 0.6364], ["O", 0.5481, 0.8115, 0.7836], ["O", 0.1192, 0.5163, 0.7596], ["O", 0.5414, 0.8987, 0.8654], ["O", 0.5172, 0.291, 0.7867], ["O", 0.4658, 0.4539, 0.6365], ["Al", 0.5564, 0.5661, 0.8546], ["O", 0.6986, 0.9829, 0.9159], ["Al", 0.0685, 0.6609, 0.6609], ["O", 0.6636, 0.3717, 0.6353], ["Y", 0.1794, 0.6396, 0.9311], ["Y", 0.703, 0.4811, 0.7581], ["Al", 0.1719, 0.9372, 0.7959], ["Y", 0.4675, 0.9267, 0.8189], ["Al", 0.5015, 0.2655, 0.8242], ["O", 0.6504, 0.6077, 0.886], ["O", 0.0634, 0.7674, 0.7798], ["O", 0.1174, 0.8227, 0.6924], ["O", 0.7889, 0.3029, 0.6785], ["Al", 0.9738, 0.3428, 0.7704], ["O", 0.6564, 0.8311, 0.9581], ["O", 0.8605, 0.1623, 0.9607], ["Al", 0.5531, 0.8985, 0.9395], ["O", 0.8653, 0.6707, 0.7328], ["O", 0.3404, 0.1508, 0.7381], ["O", 0.8179, 0.1852, 0.8698], ["Al", 0.9452, 0.8618, 0.882], ["O", 0.3513, 0.0047, 0.7911], ["O", 0.001, 0.014, 0.6363], ["O", 0.3242, 0.1809, 0.8392], ["O", 0.9998, 0.2099, 0.6826], ["Al", 0.8175, 0.4384, 0.6573], ["O", 0.3102, 0.9069, 0.8599]]}, "structure_after_r2scan": {"lattice_angstrom": [[9.567, 5.524, 0.0], [-9.567, 5.524, 0.0], [0.0, 0.0, 47.009]], "sites_fractional": [["Ga", 0.0003, 0.5029, 0.5978], ["Ga", 0.1675, 0.8299, 0.5983], ["Ga", 0.0032, 0.0016, 0.5958], ["Ga", 0.1698, 0.3373, 0.5939], ["Ga", 0.3389, 0.6682, 0.5983], ["Ga", 0.3338, 0.1647, 0.594], ["Ga", 0.5005, 0.4992, 0.5965], ["Ga", 0.67, 0.8351, 0.5968], ["Ga", 0.4992, 0.0011, 0.5991], ["Ga", 0.6694, 0.3405, 0.5959], ["Ga", 0.8368, 0.6735, 0.5967], ["Ga", 0.8341, 0.167, 0.5974], ["N", 0.1704, 0.665, 0.5843], ["N", 0.3328, 0.9959, 0.5831], ["N", 0.1676, 0.1685, 0.5824], ["N", 0.3369, 0.5026, 0.5826], ["N", 0.5029, 0.8362, 0.5841], ["N", 0.5016, 0.3349, 0.5821], ["N", 0.665, 0.6658, 0.5833], ["N", 0.8361, 0.0024, 0.5828], ["N", 0.6678, 0.1698, 0.5849], ["N", 0.8363, 0.5054, 0.583], ["N", 0.0073, 0.8383, 0.5827], ["N", 0.9999, 0.336, 0.5835], ["Ga", 0.1674, 0.6665, 0.5424], ["Ga", 0.3331, 0.9981, 0.5418], ["Ga", 0.1663, 0.1663, 0.541], ["Ga", 0.3345, 0.5013, 0.5413], ["Ga", 0.5002, 0.8338, 0.5424], ["Ga", 0.5006, 0.3342, 0.5411], ["Ga", 0.6664, 0.6665, 0.5418], ["Ga", 0.8336, 0.0003, 0.5416], ["Ga", 0.6663, 0.1665, 0.5424], ["Ga", 0.8341, 0.5012, 0.5417], ["Ga", 0.0017, 0.8341, 0.5416], ["Ga", 0.9992, 0.334, 0.5418], ["N", 0.0, 0.5, 0.528], ["N", 0.1667, 0.8333, 0.528], ["N", 0.0, 0.0, 0.528], ["N", 0.1667, 0.3333, 0.528], ["N", 0.3333, 0.6667, 0.528], ["N", 0.3333, 0.1667, 0.528], ["N", 0.5, 0.5, 0.528], ["N", 0.6667, 0.8333, 0.528], ["N", 0.5, 0.0, 0.528], ["N", 0.6667, 0.3333, 0.528], ["N", 0.8333, 0.6667, 0.528], ["N", 0.8333, 0.1667, 0.528], ["Ga", 0.0, 0.5, 0.4864], ["Ga", 0.1667, 0.8333, 0.4864], ["Ga", 0.0, 0.0, 0.4864], ["Ga", 0.1667, 0.3333, 0.4864], ["Ga", 0.3333, 0.6667, 0.4864], ["Ga", 0.3333, 0.1667, 0.4864], ["Ga", 0.5, 0.5, 0.4864], ["Ga", 0.6667, 0.8333, 0.4864], ["Ga", 0.5, 0.0, 0.4864], ["Ga", 0.6667, 0.3333, 0.4864], ["Ga", 0.8333, 0.6667, 0.4864], ["Ga", 0.8333, 0.1667, 0.4864], ["N", 0.1667, 0.6667, 0.4727], ["N", 0.3333, 1.0, 0.4727], ["N", 0.1667, 0.1667, 0.4727], ["N", 0.3333, 0.5, 0.4727], ["N", 0.5, 0.8333, 0.4727], ["N", 0.5, 0.3333, 0.4727], ["N", 0.6667, 0.6667, 0.4727], ["N", 0.8333, 1.0, 0.4727], ["N", 0.6667, 0.1667, 0.4727], ["N", 0.8333, 0.5, 0.4727], ["N", 0.0, 0.8333, 0.4727], ["N", 1.0, 0.3333, 0.4727], ["Ga", 0.1667, 0.6667, 0.4311], ["Ga", 0.3333, 1.0, 0.4311], ["Ga", 0.1667, 0.1667, 0.4311], ["Ga", 0.3333, 0.5, 0.4311], ["Ga", 0.5, 0.8333, 0.4311], ["Ga", 0.5, 0.3333, 0.4311], ["Ga", 0.6667, 0.6667, 0.4311], ["Ga", 0.8333, 1.0, 0.4311], ["Ga", 0.6667, 0.1667, 0.4311], ["Ga", 0.8333, 0.5, 0.4311], ["Ga", 0.0, 0.8333, 0.4311], ["Ga", 1.0, 0.3333, 0.4311], ["N", 0.0, 0.5, 0.4175], ["N", 0.1667, 0.8333, 0.4175], ["N", 0.0, 0.0, 0.4175], ["N", 0.1667, 0.3333, 0.4175], ["N", 0.3333, 0.6667, 0.4175], ["N", 0.3333, 0.1667, 0.4175], ["N", 0.5, 0.5, 0.4175], ["N", 0.6667, 0.8333, 0.4175], ["N", 0.5, 0.0, 0.4175], ["N", 0.6667, 0.3333, 0.4175], ["N", 0.8333, 0.6667, 0.4175], ["N", 0.8333, 0.1667, 0.4175], ["Ga", 0.0, 0.5, 0.3759], ["Ga", 0.1667, 0.8333, 0.3759], ["Ga", 0.0, 0.0, 0.3759], ["Ga", 0.1667, 0.3333, 0.3759], ["Ga", 0.3333, 0.6667, 0.3759], ["Ga", 0.3333, 0.1667, 0.3759], ["Ga", 0.5, 0.5, 0.3759], ["Ga", 0.6667, 0.8333, 0.3759], ["Ga", 0.5, 0.0, 0.3759], ["Ga", 0.6667, 0.3333, 0.3759], ["Ga", 0.8333, 0.6667, 0.3759], ["Ga", 0.8333, 0.1667, 0.3759], ["N", 0.1667, 0.6667, 0.3622], ["N", 0.3333, 1.0, 0.3622], ["N", 0.1667, 0.1667, 0.3622], ["N", 0.3333, 0.5, 0.3622], ["N", 0.5, 0.8333, 0.3622], ["N", 0.5, 0.3333, 0.3622], ["N", 0.6667, 0.6667, 0.3622], ["N", 0.8333, 1.0, 0.3622], ["N", 0.6667, 0.1667, 0.3622], ["N", 0.8333, 0.5, 0.3622], ["N", 0.0, 0.8333, 0.3622], ["N", 1.0, 0.3333, 0.3622], ["H", 0.3333, 1.0, 0.3405], ["H", 0.1667, 0.1667, 0.3405], ["H", 0.3333, 0.5, 0.3405], ["H", 0.5, 0.8333, 0.3405], ["H", 0.6667, 0.6667, 0.3405], ["H", 0.6667, 0.1667, 0.3405], ["H", 0.8333, 0.5, 0.3405], ["H", 0.0, 0.8333, 0.3405], ["H", 1.0, 0.3333, 0.3405], ["Ga", 0.9983, 0.498, 0.0012], ["Ga", 0.1641, 0.8297, 0.9965], ["Ga", 0.9934, 0.0005, 0.0004], ["Ga", 0.1634, 0.3317, 0.0013], ["Ga", 0.3304, 0.6644, 0.0019], ["Ga", 0.3289, 0.1623, 0.9973], ["Ga", 0.5005, 0.4988, 0.9992], ["Ga", 0.6616, 0.8312, 0.9986], ["Ga", 0.5003, 0.0006, 0.0003], ["Ga", 0.6674, 0.331, 0.0044], ["Ga", 0.834, 0.6664, 0.001], ["Ga", 0.8309, 0.1646, 0.9995], ["N", 0.1638, 0.6667, 0.0135], ["N", 0.33, 0.9969, 0.0122], ["N", 0.1658, 0.1656, 0.013], ["N", 0.3334, 0.4972, 0.0141], ["N", 0.4976, 0.8321, 0.0136], ["N", 0.4954, 0.3298, 0.0129], ["N", 0.6653, 0.6666, 0.0129], ["N", 0.8261, 0.9963, 0.0138], ["N", 0.6666, 0.1629, 0.0151], ["N", 0.8346, 0.5011, 0.0155], ["N", 0.0014, 0.8352, 0.0127], ["N", 0.9975, 0.3314, 0.0143], ["Ga", 0.1661, 0.6676, 0.055], ["Ga", 0.3323, 0.9993, 0.0541], ["Ga", 0.1671, 0.1665, 0.0548], ["Ga", 0.3336, 0.4995, 0.0554], ["Ga", 0.5005, 0.8338, 0.0551], ["Ga", 0.498, 0.3326, 0.0549], ["Ga", 0.6664, 0.667, 0.0548], ["Ga", 0.832, 0.9994, 0.055], ["Ga", 0.667, 0.1653, 0.0558], ["Ga", 0.8342, 0.5008, 0.0562], ["Ga", 0.0011, 0.8339, 0.0545], ["Ga", 0.9993, 0.3329, 0.0555], ["N", 0.0, 0.5, 0.0689], ["N", 0.1667, 0.8333, 0.0689], ["N", 0.0, 0.0, 0.0689], ["N", 0.1667, 0.3333, 0.0689], ["N", 0.3333, 0.6667, 0.0689], ["N", 0.3333, 0.1667, 0.0689], ["N", 0.5, 0.5, 0.0689], ["N", 0.6667, 0.8333, 0.0689], ["N", 0.5, 0.0, 0.0689], ["N", 0.6667, 0.3333, 0.0689], ["N", 0.8333, 0.6667, 0.0689], ["N", 0.8333, 0.1667, 0.0689], ["Ga", 0.0, 0.5, 0.1105], ["Ga", 0.1667, 0.8333, 0.1105], ["Ga", 0.0, 0.0, 0.1105], ["Ga", 0.1667, 0.3333, 0.1105], ["Ga", 0.3333, 0.6667, 0.1105], ["Ga", 0.3333, 0.1667, 0.1105], ["Ga", 0.5, 0.5, 0.1105], ["Ga", 0.6667, 0.8333, 0.1105], ["Ga", 0.5, 0.0, 0.1105], ["Ga", 0.6667, 0.3333, 0.1105], ["Ga", 0.8333, 0.6667, 0.1105], ["Ga", 0.8333, 0.1667, 0.1105], ["N", 0.1667, 0.6667, 0.1241], ["N", 0.3333, 1.0, 0.1241], ["N", 0.1667, 0.1667, 0.1241], ["N", 0.3333, 0.5, 0.1241], ["N", 0.5, 0.8333, 0.1241], ["N", 0.5, 0.3333, 0.1241], ["N", 0.6667, 0.6667, 0.1241], ["N", 0.8333, 1.0, 0.1241], ["N", 0.6667, 0.1667, 0.1241], ["N", 0.8333, 0.5, 0.1241], ["N", 0.0, 0.8333, 0.1241], ["N", 1.0, 0.3333, 0.1241], ["Ga", 0.1667, 0.6667, 0.1657], ["Ga", 0.3333, 1.0, 0.1657], ["Ga", 0.1667, 0.1667, 0.1657], ["Ga", 0.3333, 0.5, 0.1657], ["Ga", 0.5, 0.8333, 0.1657], ["Ga", 0.5, 0.3333, 0.1657], ["Ga", 0.6667, 0.6667, 0.1657], ["Ga", 0.8333, 1.0, 0.1657], ["Ga", 0.6667, 0.1667, 0.1657], ["Ga", 0.8333, 0.5, 0.1657], ["Ga", 0.0, 0.8333, 0.1657], ["Ga", 1.0, 0.3333, 0.1657], ["N", 0.0, 0.5, 0.1794], ["N", 0.1667, 0.8333, 0.1794], ["N", 0.0, 0.0, 0.1794], ["N", 0.1667, 0.3333, 0.1794], ["N", 0.3333, 0.6667, 0.1794], ["N", 0.3333, 0.1667, 0.1794], ["N", 0.5, 0.5, 0.1794], ["N", 0.6667, 0.8333, 0.1794], ["N", 0.5, 0.0, 0.1794], ["N", 0.6667, 0.3333, 0.1794], ["N", 0.8333, 0.6667, 0.1794], ["N", 0.8333, 0.1667, 0.1794], ["Ga", 0.0, 0.5, 0.221], ["Ga", 0.1667, 0.8333, 0.221], ["Ga", 0.0, 0.0, 0.221], ["Ga", 0.1667, 0.3333, 0.221], ["Ga", 0.3333, 0.6667, 0.221], ["Ga", 0.3333, 0.1667, 0.221], ["Ga", 0.5, 0.5, 0.221], ["Ga", 0.6667, 0.8333, 0.221], ["Ga", 0.5, 0.0, 0.221], ["Ga", 0.6667, 0.3333, 0.221], ["Ga", 0.8333, 0.6667, 0.221], ["Ga", 0.8333, 0.1667, 0.221], ["N", 0.1667, 0.6667, 0.2346], ["N", 0.3333, 1.0, 0.2346], ["N", 0.1667, 0.1667, 0.2346], ["N", 0.3333, 0.5, 0.2346], ["N", 0.5, 0.8333, 0.2346], ["N", 0.5, 0.3333, 0.2346], ["N", 0.6667, 0.6667, 0.2346], ["N", 0.8333, 1.0, 0.2346], ["N", 0.6667, 0.1667, 0.2346], ["N", 0.8333, 0.5, 0.2346], ["N", 0.0, 0.8333, 0.2346], ["N", 1.0, 0.3333, 0.2346], ["H", 0.3333, 1.0, 0.2563], ["H", 0.1667, 0.1667, 0.2563], ["H", 0.3333, 0.5, 0.2563], ["H", 0.5, 0.8333, 0.2563], ["H", 0.6667, 0.6667, 0.2563], ["H", 0.6667, 0.1667, 0.2563], ["H", 0.8333, 0.5, 0.2563], ["H", 0.0, 0.8333, 0.2563], ["H", 1.0, 0.3333, 0.2563], ["Y", 0.5323, 0.844, 0.6648], ["O", 0.5836, 0.1817, 0.8308], ["Al", 0.3306, 0.4976, 0.9491], ["O", 0.8655, 0.9402, 0.8606], ["Y", 0.9047, 0.8493, 0.7646], ["Al", 0.2533, 0.4721, 0.7688], ["O", 0.8946, 0.6034, 0.6771], ["O", 0.7351, 0.0169, 0.6892], ["O", 0.9485, 0.718, 0.8757], ["O", 0.176, 0.3385, 0.6341], ["O", 0.6133, 0.2797, 0.736], ["O", 0.1351, 0.0007, 0.8882], ["O", 0.7472, 0.9335, 0.7443], ["Y", 0.5028, 0.841, 0.7382], ["O", 0.5415, 0.7298, 0.7008], ["O", 0.1221, 0.0575, 0.7784], ["Al", 0.2547, 0.5123, 0.8792], ["O", 0.8589, 0.8516, 0.6866], ["O", 0.6974, 0.0171, 0.8204], ["Al", 0.228, 0.7763, 0.7086], ["O", 0.2321, 0.6633, 0.8779], ["Al", 0.8621, 0.0217, 0.9347], ["O", 0.8352, 0.9226, 0.799], ["Al", 0.9276, 0.7439, 0.6999], ["O", 0.0104, 0.0281, 0.7274], ["Al", 0.1658, 0.1484, 0.7461], ["O", 0.8677, 0.1776, 0.6364], ["O", 0.1507, 0.6174, 0.6887], ["Y", 0.5293, 0.2001, 0.9369], ["O", 0.1168, 0.3555, 0.8641], ["O", 0.6911, 0.3317, 0.9662], ["O", 0.5265, 0.0189, 0.9614], ["Y", 0.7712, 0.5045, 0.8728], ["O", 0.3191, 0.642, 0.9632], ["O", 0.3948, 0.8915, 0.6936], ["O", 0.1136, 0.9127, 0.831], ["O", 0.7347, 0.4647, 0.9184], ["O", 0.9889, 0.1785, 0.9162], ["O", 0.3699, 0.5947, 0.742], ["O", 0.4542, 0.2378, 0.6813], ["O", 0.9039, 0.3035, 0.7333], ["O", 0.487, 0.9889, 0.6379], ["O", 0.8222, 0.3874, 0.7777], ["Al", 0.2335, 0.0264, 0.8563], ["Al", 0.6608, 0.061, 0.8851], ["O", 0.9813, 0.0098, 0.9619], ["O", 0.1655, 0.3578, 0.9616], ["Al", 0.8467, 0.8559, 0.6493], ["O", 0.3145, 0.4618, 0.687], ["O", 0.8562, 0.7218, 0.6333], ["Al", 0.9763, 0.2783, 0.8876], ["O", 0.3217, 0.1434, 0.9576], ["Y", 0.1071, 0.4152, 0.7114], ["Al", 0.823, 0.482, 0.95], ["Al", 0.3274, 0.4842, 0.6506], ["O", 0.5591, 0.1269, 0.8995], ["Al", 0.7357, 0.2302, 0.7521], ["Y", 0.6918, 0.6643, 0.9301], ["O", 0.1515, 0.8142, 0.9565], ["Al", 0.8234, 0.1835, 0.6743], ["O", 0.1895, 0.3207, 0.7445], ["Al", 0.7561, 0.8993, 0.8326], ["O", 0.3991, 0.8285, 0.9187], ["O", 0.3028, 0.5206, 0.9144], ["O", 0.8846, 0.8753, 0.9175], ["O", 0.5319, 0.4632, 0.7222], ["Al", 0.4483, 0.5572, 0.7133], ["Al", 0.0036, 0.3118, 0.9428], ["Y", 0.0944, 0.6984, 0.8427], ["Al", 0.4895, 0.3196, 0.6484], ["O", 0.3638, 0.6482, 0.637], ["O", 0.1007, 0.359, 0.7955], ["Al", 0.7357, 0.9895, 0.7822], ["O", 0.2487, 0.7323, 0.8079], ["O", 0.4877, 0.5065, 0.9592], ["Al", 0.1714, 0.7049, 0.7737], ["Al", 0.4802, 0.288, 0.7168], ["O", 0.9827, 0.485, 0.9611], ["Al", 0.029, 0.1895, 0.648], ["O", 0.3772, 0.5127, 0.8563], ["O", 0.8246, 0.6347, 0.9625], ["O", 0.8327, 0.1754, 0.7792], ["O", 0.5882, 0.4445, 0.8422], ["O", 0.5741, 0.0678, 0.7606], ["Y", 0.3272, 0.0035, 0.6639], ["Al", 0.5505, 0.6685, 0.7946], ["Y", 0.1248, 0.9811, 0.9357], ["O", 0.6161, 0.719, 0.8305], ["Al", 0.4589, 0.1487, 0.7658], ["O", 0.9095, 0.4824, 0.8426], ["O", 0.275, 0.7945, 0.7439], ["Al", 0.3816, 0.8414, 0.8818], ["O", 0.3542, 0.1685, 0.6323], ["O", 0.6818, 0.6555, 0.7769], ["O", 0.1715, 0.8139, 0.6376], ["O", 0.0141, 0.4182, 0.9125], ["O", 0.6948, 0.8507, 0.6357], ["O", 0.3827, 0.511, 0.7957], ["Y", 0.2368, 0.3411, 0.8266], ["Al", 0.8441, 0.9764, 0.7117], ["Y", 0.8011, 0.2611, 0.8237], ["O", 0.9781, 0.5165, 0.6368], ["O", 0.5477, 0.8241, 0.7838], ["O", 0.1184, 0.5295, 0.7598], ["O", 0.543, 0.9086, 0.8654], ["O", 0.5157, 0.3044, 0.7868], ["O", 0.4654, 0.46, 0.6366], ["Al", 0.5558, 0.579, 0.8547], ["O", 0.7018, 0.9919, 0.9163], ["Al", 0.0682, 0.6694, 0.6613], ["O", 0.6632, 0.3794, 0.6352], ["Y", 0.1823, 0.6498, 0.9302], ["Y", 0.7012, 0.4931, 0.7585], ["Al", 0.1719, 0.951, 0.7958], ["Y", 0.4676, 0.9408, 0.8188], ["Al", 0.5016, 0.2796, 0.8242], ["O", 0.6491, 0.6206, 0.8863], ["O", 0.0636, 0.7807, 0.78], ["O", 0.1165, 0.8314, 0.6924], ["O", 0.7822, 0.3088, 0.6784], ["Al", 0.9727, 0.3565, 0.7704], ["O", 0.6476, 0.8303, 0.9585], ["O", 0.8604, 0.1697, 0.9608], ["Al", 0.555, 0.9063, 0.9394], ["O", 0.8647, 0.6817, 0.7332], ["O", 0.3382, 0.1627, 0.7383], ["O", 0.8157, 0.1983, 0.8703], ["Al", 0.9467, 0.8767, 0.8815], ["O", 0.3509, 0.0188, 0.7912], ["O", 0.9988, 0.0219, 0.6366], ["O", 0.325, 0.1952, 0.8395], ["O", 0.0015, 0.2256, 0.6826], ["Al", 0.8164, 0.4468, 0.6576], ["O", 0.3119, 0.9207, 0.8602]]}, "definitions": "The barrier for holes is the channel's valence edge less the insulator's, and that for electrons is the insulator's conduction edge less the channel's. By our own rule, the glass's valence edge passes over one filled level for every 20 anions, which in oxides usually puts it 0.2 to 0.7 eV under the highest, and with nitrogen can put it further. Its conduction edge passes over up to as many empty levels that are spread over fewer than ten atoms.", "run_times": ["r²SCAN and HSE06 on the channel's crystal (4 atoms): 11 s on 16 vCPUs (Intel Xeon).", "melt, quench and vibrations of the glass with PET-MAD, 6 runs (115 atoms): 1,015 to 2,264 s each on 4 vCPUs (AMD EPYC, Intel Xeon).", "r²SCAN relaxation of the glass in the DFT code, 6 runs (115 atoms): 102 to 998 s each on 16 vCPUs (AMD EPYC, Intel Xeon).", "levels of the glass in the DFT code, once with HSE06 and twice with dielectric-dependent PBE0, 6 runs (115 atoms): 194 to 282 s each on 16 vCPUs (AMD EPYC, Intel Xeon).", "melt and quench of the insulator on the channel with PET-MAD, 10 runs (302 atoms): 1,193 to 2,043 s each on 16 vCPUs (AMD EPYC).", "r²SCAN relaxation of the stack in the DFT code, 10 runs (392 atoms): 319 to 809 s each on 16 vCPUs (AMD EPYC, Intel Xeon)."]}